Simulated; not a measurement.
{"formula": "La2I5", "space_group": "P2_1/m", "property": "a calculation that gave no result", "of": {"calculation": "a fit to the energies of spin orders", "settings": {"transition": "Néel"}}, "method": {"name": "a fit to the energies of spin orders, for the crystal as relaxed in r²SCAN+rVV10", "program": "The DFT code for the ground state"}, "notes": ["The remaining notes are on the crystal's structure and ground state.", "r²SCAN+rVV10 can choose the wrong magnetic order, or give one to a crystal that really has none."], "caution": "The crystal's structure or ground state is in some doubt; see the notes after the results.", "structure": {"cell": {"a": 8.665, "b": 4.431, "c": 14.588, "beta": 90.15}, "sites": [["La", "2e", 0.0797, 0.25, 0.3416], ["La", "2e", 0.5867, 0.25, 0.8415], ["I", "2e", 0.1424, 0.25, 0.1193], ["I", "2e", 0.1632, 0.25, 0.7264], ["I", "2e", 0.4535, 0.25, 0.321], ["I", "2e", 0.6498, 0.25, 0.0711], ["I", "2e", 0.8053, 0.25, 0.5085]], "relaxed_in": "r²SCAN+rVV10", "starting_structure": "a measured one from the Crystallography Open Database"}, "ground_state": {"method": "r²SCAN+rVV10", "program": "dft", "energy_above_hull_meV_per_atom": 0, "magnetic_order": "antiferromagnetic", "kind_of_order_is_decided_in_this_method": false}, "notes_on_the_results": {"notes": ["The calculation in r²SCAN+rVV10 gave no ordering temperature. The couplings were to be fitted to the energies of collinear orders. 13 runs were made, in cells of up to 28 atoms, of which 7 are left out, for moments that changed their sizes or directions. The k-meshes have 18 to 36 points. That leaves too few to fix the couplings, so there are no values. Spins that turn over or change size with their order don't follow a Heisenberg model.", "The remaining notes are on the crystal's structure and ground state.", "The magnetic order is undecided, since the lowest states are too close to rank with confidence.", "The gap depends on the order: in r²SCAN+rVV10 and on the same k-points, another state, with a net moment of 1.0 μB per formula unit, has a gap that is 0.19 eV narrower.", "In r²SCAN+rVV10, a gap as narrow as this crystal's is often half the real one, or less."]}, "run_times": {"this_calculation": ["r²SCAN+rVV10 single point, 13 runs (spin-polarised): from 15 s (14 atoms, 36 k-points) to 57 s (28 atoms, 18 k-points) on 16 vCPUs (AMD EPYC), summing to 6.5 min."]}}